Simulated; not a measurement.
{"subject": "Diffusion of one Zr adatom on Rh(110)", "series": ["Adatoms on Rh(110), in which the adatom changes", "Zr adatoms on metals' fcc (110) faces, in which the substrate's metal changes"], "substrate": "The cell has Rh₈₄ and one adatom, in 10.69 × 11.34 Å at 90°, and is 23.5 Å high. It was cut from the fcc crystal (a = 3.780 Å in PBEsol), with close-packed rows along x, and its lowest 36 atoms are held. The clean slab was relaxed in each semilocal method, also from one random shake, which found nothing lower by over 0.02 eV. No other reconstruction was tried, whatever the real face does.", "method": {"PBEsol": "Plane-wave PAW in the DFT code, with a cutoff of 420 eV (the middle of a smooth one), 3 × 3 k-points centred on Γ, Gaussian smearing of 0.15 eV extrapolated to zero, and a dipole correction. Sites and saddles were run without spin, unless a test of each found a lower magnetic state. Each site and saddle is converged to 0.03 eV/Å on DFT's own forces, and each saddle's DFT curvature along its path is negative or nearly zero, unless a doubt says otherwise. Forces had an SCF tolerance of 1e-6 eV an atom, which is looser than the default. Each energy had the default, and the program's search for lower electronic states. In a magnetic slab that search keeps the order of the slab's moments.", "r²SCAN+rVV10": "Converged in the same way at its own lattice constant (+0.2%), with a cutoff of 450 eV. Its points began at PBEsol's, and it had no search of its own for other sites or paths.", "RPBE": "Converged in the same way at its own lattice constant (+1.9%), with a cutoff of 420 eV. Its points began at PBEsol's, and it had no search of its own for other sites or paths.", "search": "The learned potential PET-MAD-S v1.6.0, corrected to this case's 21 PBEsol points, proposed the structures. From 7 unlike places it found 1 site and traced 2 paths between sites, and 2 exchanges with one surface atom, of which DFT followed the lowest if it came within about 0.6 eV of the hops. Every energy here is DFT's, but which sites a saddle joins, and the stability of each point in other directions, rest on that corrected potential.", "left_out": "The energies have no zero-point or thermal part, and no spin–orbit coupling. The cell is neutral, and the surface has no defects but those named."}, "known_errors": ["Against 87 measured barriers on flat faces, mostly of metals, r²SCAN+rVV10's median error is 26% (0.08 eV), more often too high than too low, which misses our mark of 20%. Between cases that share an adatom or a substrate and differ by over 0.1 eV, it has the right order in 169 of 186 pairs, with a mean error of 47% of the mean difference. The measurements have errors too, and those of different laboratories sometimes differ severalfold. On the 67 that all three have, the median errors are 25% in r²SCAN+rVV10, 26% in PBEsol and 19% in RPBE.", "Against 26 measured adsorption energies of metal atoms, nearly all on metals, r²SCAN+rVV10's median error is 26% (0.53 eV; always guessing the measured median gives 15%), and it binds too strongly in 21. That misses our mark of 10%.", "A harder search from other starts, begun on another potential, was made for 24 random cases of this sort. It changed none of 31 barriers by over 0.03 eV, and 2 more had a value in only one of the searches. Rearranged structures are only met by chance, and it met one over 0.1 eV below the usual search's lowest in 1 of those cases. In one its lowest site was 1.6 eV (20%) higher.", "In 15 random cases on flat metals, two more layers with a finer k-mesh and more vacuum changed barriers by a mean of 0.01 eV (2% of their mean size) and at most 0.03 eV, and adsorption energies by a mean of 0.04 eV (1% or less of their mean size) and at most 0.14 eV. In 1 case the larger cell gave no barrier. In one more the two cells' lowest sites were unlike structures, 2.8 eV apart.", "In 11 random cases on flat metals, a wider cell changed barriers by a mean of 0.01 eV (3% of their mean size) and at most 0.07 eV, and adsorption energies by a mean of 0.04 eV (1% of their mean size) and at most 0.11 eV. In one more the two cells' lowest sites were unlike structures, 1.1 eV apart."], "meanings": "An adsorption energy is from the clean slab and the free atom, and is negative where the atom binds. A barrier for hopping is the highest saddle on the lowest route that was found from the adatom's lowest site to a copy of it, less that site's energy. A structure counts as rearranged, and not as a site, if an atom of the slab has left its place, or if the adatom lies over 2 Å below where it would touch the slab from above (by covalent radii). In an exchange the adatom takes a surface atom's place, and that atom becomes the adatom. Its barrier also counts from the lowest site.", "doubts": ["Some of these results are doubtful; see the notes after them."], "energies_eV": {"barrier for hopping, in the easiest direction": {"PBEsol": 0.224, "r²SCAN+rVV10": 0.186, "RPBE": 0.192}, "barrier for hopping, in any other direction": {"PBEsol": 1.568, "r²SCAN+rVV10": 1.479, "RPBE": 1.369}, "barrier for exchange with a surface atom": {"PBEsol": 0.455, "r²SCAN+rVV10": 0.336, "RPBE": 0.347}, "adsorption energy": {"PBEsol": -8.727, "r²SCAN+rVV10": -7.865, "RPBE": -7.346}, "adsorption energy in the rearranged structure": {"PBEsol": -9.047}}, "agreement_between_methods": ["The barrier for hopping spans 0.038 eV among these 3 methods, or 19% of their mean size.", "The adsorption energy spans 1.381 eV among these 3 methods, or 17% of their mean size.", "Of the easiest hop and exchange, the easiest hop is lower in PBEsol, r²SCAN+rVV10 and RPBE.", "They agree on the sign of each energy that more than one of them gives."], "rates_per_second": {"about": "At 25, 100, 250 and 400 °C, for crossing one copy of that saddle from the site that its barrier counts from, by transition-state theory with no tunnelling or recrossing. Every method takes PBEsol's prefactors, which treat the adatom alone, on a held slab, as a quantum harmonic oscillator. The prefactors haven't been checked against measurements, and an error of 0.1 eV in a barrier changes a rate 49-fold at 25 °C and 5.6-fold at 400 °C.", "hopping, in the easiest direction": {"prefactor": "1.4e12, 1.4e12, 1.4e12, 1.4e12 (from vibrations of 1.9, 3.4 and 6.0 THz at the site, and 5.0 and 5.5 THz across the saddle)", "PBEsol": "2.3e8, 1.3e9, 9.8e9, 3.0e10", "r²SCAN+rVV10": "1.0e9, 4.3e9, 2.3e10, 5.7e10", "RPBE": "8.0e8, 3.6e9, 2.0e10, 5.1e10", "fastest_over_slowest": "4.4, 3.3, 2.3, 1.9"}, "hopping, in any other direction": {"prefactor": "1.3e12, 1.3e12, 1.3e12, 1.3e12 (from vibrations of 1.9, 3.4 and 6.0 THz at the site, and 4.2 and 7.1 THz across the saddle)", "PBEsol": "4.0e-15, 8.5e-10, 1.0e-3, 2.4e0", "r²SCAN+rVV10": "1.3e-13, 1.4e-8, 7.3e-3, 1.1e1", "RPBE": "9.2e-12, 4.2e-7, 8.4e-2, 7.3e1", "fastest_over_slowest": "2.3e3, 4.9e2, 83, 31"}, "exchange with a surface atom": {"prefactor": "1.4e12, 1.4e12, 1.4e12, 1.4e12 (assumed to be that for hopping in the easiest direction, so these rates may be tenfold off or more)", "PBEsol": "2.9e4, 1.0e6, 5.8e7, 5.5e8", "r²SCAN+rVV10": "2.9e6, 4.1e7, 8.2e8, 4.3e9", "RPBE": "1.9e6, 2.9e7, 6.4e8, 3.6e9", "fastest_over_slowest": "1.0e2, 40, 14, 7.8"}}, "routes_in_PBEsol": {"barrier for hopping, in the easiest direction": "The route runs along the close-packed rows. On the corrected potential the route has 1 move, of 2.7 Å, and advances by (-2.7, 0.0) Å.", "barrier for hopping, in any other direction": "The route runs across the close-packed rows. On the corrected potential the route has 1 move, of 3.8 Å, and advances by (0.0, 3.8) Å.", "barrier for exchange with a surface atom": "On the corrected potential the Rh atom that is pushed out ends 4.7 Å from where the adatom was, across the close-packed rows."}, "sites_and_saddles_in_PBEsol": {"lowest site": {"place": "a hollow of the trough", "nearest_neighbours_A": "1 Rh at 2.52, 4 Rh at 2.62", "height_over_the_clean_slab's_outermost_atom_A": 1.29, "most_displaced_atom_of_the_slab": "Rh, by 0.07 Å", "adatom's_Bader_charge_e": 1.33, "adatom's_Hirshfeld_moment_muB": 0.0, "change_in_the_work_function_eV": -0.55, "atoms_around_the_adatom_A": "Zr 0.00 0.00 0.00; Rh 0.00 0.00 -2.52; Rh 1.35 1.88 -1.23; Rh -1.35 1.88 -1.23; Rh -1.35 -1.89 -1.23; Rh 1.35 -1.89 -1.23; Rh -2.67 0.00 -2.45; Rh 2.68 0.00 -2.45"}, "saddle of the hop in the easiest direction": {"energy_over_the_lowest_site_eV": 0.224, "place": "a long bridge, in the trough", "nearest_neighbours_A": "2 Rh at 2.37, 1 Rh at 2.69, 1 Rh at 2.70", "height_over_the_clean_slab's_outermost_atom_A": 1.18, "most_displaced_atom_of_the_slab": "Rh, by 0.21 Å", "adatom's_Bader_charge_e": 1.32, "adatom's_Hirshfeld_moment_muB": 0.0, "change_in_the_work_function_eV": -0.56, "adatom's_rough_share_of_the_motion_along_the_path": 0.96, "atoms_around_the_adatom_A": "Zr 0.00 0.00 0.00; Rh 0.00 -2.09 -1.13; Rh 0.00 2.09 -1.13; Rh 1.35 0.00 -2.33; Rh -1.36 0.00 -2.33; Rh 2.68 1.91 -1.14; Rh 2.68 -1.91 -1.14; Rh -2.69 1.91 -1.14; Rh -2.69 -1.91 -1.14"}, "saddle of the hop in another direction": {"energy_over_the_lowest_site_eV": 1.568, "place": "a short bridge, on a row", "nearest_neighbours_A": "2 Rh at 2.27", "height_over_the_clean_slab's_outermost_atom_A": 1.79, "most_displaced_atom_of_the_slab": "Rh, by 0.12 Å", "adatom's_Bader_charge_e": 1.14, "adatom's_Hirshfeld_moment_muB": 0.0, "change_in_the_work_function_eV": -0.88, "adatom's_rough_share_of_the_motion_along_the_path": 0.98, "atoms_around_the_adatom_A": "Zr 0.00 0.00 0.00; Rh 1.45 0.00 -1.74; Rh -1.45 0.00 -1.74; Rh 0.00 1.87 -2.97; Rh 0.00 -1.88 -2.97; Rh 1.33 3.78 -1.78; Rh -1.33 3.78 -1.78; Rh 1.33 -3.78 -1.78; Rh -1.33 -3.78 -1.78; Rh 4.04 0.00 -1.79; Rh -4.04 0.00 -1.79"}, "saddle of the exchange": {"energy_over_the_lowest_site_eV": 0.455, "nearest_neighbours_A": "1 Rh at 2.35, 1 Rh at 2.54, 2 Rh at 2.58", "height_over_the_clean_slab's_outermost_atom_A": 0.94, "most_displaced_atom_of_the_slab": "Rh, by 0.99 Å, with its neighbours 1 Zr at 2.35 Å", "adatom's_Bader_charge_e": 1.36, "adatom's_Hirshfeld_moment_muB": 0.0, "adatom's_rough_share_of_the_motion_along_the_path": 0.21, "atoms_around_the_adatom_A": "Zr 0.00 0.00 0.00; Rh -0.01 -2.32 -0.40; Rh 0.00 2.37 -0.90; Rh 1.36 0.39 -2.16; Rh -1.37 0.39 -2.16; Rh 2.61 -1.52 -0.90; Rh -2.62 -1.52 -0.90; Rh 2.67 2.29 -0.91; Rh -2.68 2.29 -0.91; Rh 0.00 -1.50 -3.46"}, "end of the exchange": {"nearest_neighbours_A": "1 Rh at 2.59, 1 Rh at 2.67, 1 Rh at 2.72, 1 Rh at 2.74, 1 Rh at 2.75, 1 Rh at 2.76, 1 Rh at 2.81, 1 Rh at 2.82", "height_over_the_clean_slab's_outermost_atom_A": 0.28, "most_displaced_atom_of_the_slab": "Rh, by 2.72 Å, with its neighbours 1 Rh at 2.55, 1 Rh at 2.58, 1 Zr at 2.59, 1 Rh at 2.60, 1 Rh at 2.67 Å", "place": "in the place of the atom that it pushed out", "adatom's_Bader_charge_e": 1.53, "adatom's_Hirshfeld_moment_muB": 0.0, "change_in_the_work_function_eV": -0.21, "atoms_around_the_adatom_A": "Zr 0.00 0.00 0.00; Rh -1.51 -1.83 1.02; Rh 1.31 -1.81 -1.46; Rh 2.71 0.05 -0.27; Rh 1.30 1.92 -1.46; Rh -1.38 -1.82 -1.53; Rh -1.38 1.91 -1.45; Rh -2.80 0.02 -0.24; Rh -0.04 0.05 -2.82; Rh -0.05 -3.68 -0.23; Rh -0.04 3.82 -0.28; Rh 2.63 0.05 -2.84; Rh -2.72 0.05 -2.85"}}, "clean_surface": {"work_function_eV": {"PBEsol": 4.78, "r²SCAN+rVV10": 4.71, "RPBE": 4.5}, "top_layer's_d_band_centre_from_the_Fermi_level_eV": {"PBEsol": {"Rh": -1.75}}, "largest_Hirshfeld_moment_of_an_atom_muB": {"PBEsol": 0.0, "r²SCAN+rVV10": 0.97, "RPBE": 0.0}}, "free_atom": {"moment_muB": {"PBEsol": 4.0, "r²SCAN+rVV10": 4.0, "RPBE": 2.0}, "note": "Each is that method's lowest state, while the real atom has 2 unpaired electrons (by ASE's table)."}, "notes_on_the_results": {"doubts": ["The search met a structure in which the atom has gone beneath the surface, or displaced or reacted with its atoms, and which is 0.32 eV lower in PBEsol. So any barriers are those of a metastable adatom. In PBEsol that structure is the exchange's end.", "The clean slab is magnetic in r²SCAN+rVV10 (up to 0.97 μB on an atom), but not in PBEsol and RPBE. That magnetism may be an error of the functional, which its values then carry."]}, "run_times": ["r²SCAN+rVV10 relaxation of a bulk metal in the DFT code (1 atoms): 9 s on 8 vCPUs (AMD EPYC).", "r²SCAN+rVV10 relaxation of a clean slab (84 atoms): 2,043 s on 16 vCPUs (AMD EPYC).", "PBEsol relaxation of a bulk metal in the DFT code (1 atoms): 8 s on 8 vCPUs (AMD EPYC).", "PBEsol relaxation of a clean slab, 2 runs (84 atoms): 88 to 456 s each on 16 vCPUs (AMD EPYC).", "search for sites and paths on the learned potential PET-MAD-S v1.6.0 (85 atoms): 238 s on 8 vCPUs (AMD EPYC).", "PBEsol single points that steer the search in the DFT code, 5 runs (85 atoms): 13 to 28 s each on one H100.", "search for sites and paths on the learned potential PET-MAD-S v1.6.0, corrected to the DFT points so far, 3 runs (85 atoms): 237 to 340 s each on 8 vCPUs (AMD EPYC).", "PBEsol points that settle a minimum, and its search for lower states, in the DFT code, 2 runs (85 atoms): 43 to 46 s each on one H100.", "PBEsol points that settle a saddle, and its search for lower states, in the DFT code, 3 runs (85 atoms): 44 to 58 s each on one H100.", "PBEsol single point of a clean slab, with the search for lower states, in the DFT code (84 atoms): 378 s on 16 vCPUs (AMD EPYC).", "PBEsol states of a free atom in the DFT code (1 atoms): 100 s on 8 vCPUs (AMD EPYC).", "PBEsol single points for the adatom's vibrations in the DFT code, 3 runs (85 atoms): 23 to 37 s each on one H100.", "r²SCAN+rVV10 single point of a clean slab, with the search for lower states, in the DFT code (84 atoms): 506 s on 16 vCPUs (AMD EPYC).", "r²SCAN+rVV10 states of a free atom in the DFT code (1 atoms): 291 s on 8 vCPUs (AMD EPYC).", "r²SCAN+rVV10 points that settle a minimum, and its search for lower states, in the DFT code (85 atoms): 61 s on one H100.", "r²SCAN+rVV10 points that settle a saddle, and its search for lower states, in the DFT code, 3 runs (85 atoms): 62 to 82 s each on one H100.", "RPBE relaxation of a bulk metal in the DFT code (1 atoms): 8 s on 8 vCPUs (AMD EPYC).", "RPBE relaxation of a clean slab, 2 runs (84 atoms): 84 to 387 s each on 16 vCPUs (AMD EPYC).", "RPBE single point of a clean slab, with the search for lower states, in the DFT code (84 atoms): 395 s on 16 vCPUs (AMD EPYC).", "RPBE states of a free atom in the DFT code (1 atoms): 22 s on 8 vCPUs (AMD EPYC).", "RPBE points that settle a minimum, and its search for lower states, in the DFT code (85 atoms): 43 s on one H100.", "RPBE points that settle a saddle, and its search for lower states, in the DFT code, 3 runs (85 atoms): 45 to 51 s each on one H100."]}